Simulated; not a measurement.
{"series": "Permittivity and gap: perovskite CaTiO₃ with 4 M for Ca and 4 Zr for Ti in 8 formula units, with its cations in a quasi-random order, stress-free", "what_changes": "M", "about": "These values are gathered from the members' own records, and the series may have further members that aren't given here. A pair of members is compared in the methods that have both. The methods disagree on it if two put it in opposite orders, each by more than any stated margin, and it's otherwise too close to tell if one is within that margin. Signs are counted likewise. A percentage is null where the mean size is within the margin. Agreement between methods doesn't show that they're right.", "quantities": [{"quantity": "1000 over the mean static permittivity", "methods_and_checks": ["DFT in VASP at 0 K, in small ordered cells, from structures that the learned potential PET-MAD proposed. Each functional has its own relaxations. A ferroelectric cell's permittivity is that of one frozen domain. So a dopant or strain that makes it more polar can lower it here, and yet raise it at room temperature, by bringing the Curie point nearer. No such permittivity has a check against measurements. Of the checks against measurements that bear on such cells, r²SCAN+rVV10 passed 2 and missed 3, as the members' records say. It missed the check of changes with doping and alloying. A doped cell is one arrangement in one shape of cell, either of which can decide the sign of a change. Undoped CaTiO₃'s permittivity in r²SCAN+rVV10 is about 290 to 590 along its axes, against a measured 170 at room temperature (quoted by Železný and others)."], "members": [{"member": "Ba", "note": "As the cell repeats, its added Ba and Zr atoms form an endless network of sites under 4 Å apart. Its own record lists a doubt."}, {"member": "Sr", "note": "As the cell repeats, its added Sr and Zr atoms form an endless network of sites under 4 Å apart. Its own record lists a doubt."}]}, {"quantity": "the permittivity between fields of ±1 MV/cm along the most polarisable axis", "methods_and_checks": ["DFT in VASP at 0 K, in small ordered cells, from structures that the learned potential PET-MAD proposed. Each functional has its own relaxations. Of the checks against measurements that bear on such cells, r²SCAN+rVV10 passed none and missed 1, as the members' records say. A doped cell is one arrangement in one shape of cell, either of which can decide the sign of a change."], "members": [{"member": "Ba", "note": "As the cell repeats, its added Ba and Zr atoms form an endless network of sites under 4 Å apart. The field switches it in r²SCAN+rVV10 and PBEsol. Its own record lists a doubt."}, {"member": "Sr", "note": "As the cell repeats, its added Sr and Zr atoms form an endless network of sites under 4 Å apart. Its own record lists a doubt."}]}, {"quantity": "the gap, in eV", "methods_and_checks": ["DFT in VASP at 0 K, in small ordered cells, from structures that the learned potential PET-MAD proposed. Each functional has its own relaxations, but for the hybrids and any G₀W₀, which are on the r²SCAN+rVV10 structures. Of the checks against measurements that bear on such cells, HSE06 passed 1 and missed none, as the members' records say. A doped cell is one arrangement in one shape of cell, either of which can decide the sign of a change."], "members": [{"member": "Ba", "note": "As the cell repeats, its added Ba and Zr atoms form an endless network of sites under 4 Å apart. Its own record lists a doubt.", "r²SCAN+rVV10": 2.99, "PBEsol": 2.6, "LDA": 2.54, "HSE06": 4.14, "dielectric-dependent hybrid": 4.35}, {"member": "Sr", "note": "As the cell repeats, its added Sr and Zr atoms form an endless network of sites under 4 Å apart. Its own record lists a doubt.", "r²SCAN+rVV10": 3.11, "PBEsol": 2.72, "LDA": 2.7, "HSE06": 4.27, "dielectric-dependent hybrid": 4.51}], "agreement": {"margin": 0.02, "all methods": {"on_each_member's_sign": {"agree": 2, "disagree": 0}, "on_each_pair's_order": {"agree": 1, "disagree": 0}}, "PBEsol against r²SCAN+rVV10": {"on_each_member's_sign": {"agree": 2, "disagree": 0}, "on_each_pair's_order": {"agree": 1, "disagree": 0}, "mean_difference": -0.39, "mean_absolute_difference_as_percent_of_the_mean_size": 12.8, "mean_absolute_difference_in_changes_between_members_as_percent_of_their_mean_size": 0.0}, "LDA against r²SCAN+rVV10": {"on_each_member's_sign": {"agree": 2, "disagree": 0}, "on_each_pair's_order": {"agree": 1, "disagree": 0}, "mean_difference": -0.43, "mean_absolute_difference_as_percent_of_the_mean_size": 14.1, "mean_absolute_difference_in_changes_between_members_as_percent_of_their_mean_size": 33.3}, "HSE06 against r²SCAN+rVV10": {"on_each_member's_sign": {"agree": 2, "disagree": 0}, "on_each_pair's_order": {"agree": 1, "disagree": 0}, "mean_difference": 1.15, "mean_absolute_difference_as_percent_of_the_mean_size": 37.9, "mean_absolute_difference_in_changes_between_members_as_percent_of_their_mean_size": 8.3}, "dielectric-dependent hybrid against r²SCAN+rVV10": {"on_each_member's_sign": {"agree": 2, "disagree": 0}, "on_each_pair's_order": {"agree": 1, "disagree": 0}, "mean_difference": 1.38, "mean_absolute_difference_as_percent_of_the_mean_size": 45.2, "mean_absolute_difference_in_changes_between_members_as_percent_of_their_mean_size": 33.3}}}]}